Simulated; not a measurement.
{"formula": "Co2Al5", "space_group": "P6_3/mmc", "property": "sound speeds, the Debye temperature, and rough estimates of the thermal conductivity", "method": {"name": "Christoffel's equation for sound, starting from the crystal as relaxed in vdW-DF-cx", "program": "VASP 6.6.1", "run_in": "vdW-DF-cx", "by_quantity": ["Debye temperature, longitudinal speed of sound, transverse speed of sound: vdW-DF-cx, from the elastic constants"], "in_general": "The elastic constants, from strained cells in the ground state's own method, give the speeds and the Debye temperature. Cahill's model gives the conductivity of a glass, and Slack's formula a rough one for the crystal, with no scattering calculated and the anharmonicity guessed from Poisson's ratio. In our test on 51 measured crystals, with r²SCAN's elastic constants, Slack's was typically off by a factor of 2.6, either way. The ground state's own program gives the stresses. Our own scripts fit the elastic constants to them, and apply the published formulas."}, "values": {"longitudinal_sound_speed_of_a_polycrystal_in_km/s": 7.53, "shear_sound_speed_of_a_polycrystal_in_km/s": 4.46, "Debye_mean_of_the_sound_speeds_in_km/s": 4.94, "highest_sound_speed_in_any_direction_in_km/s": 7.86, "lowest_sound_speed_in_any_direction_in_km/s": 4.12, "acoustic_impedance_of_a_polycrystal_in_MRayl": 33.2, "Debye_temperature_from_the_elastic_constants_in_K": 616, "least_lattice_thermal_conductivity_at_300_K_by_Cahill's_model_in_W/(m_K)": 1.27, "lattice_thermal_conductivity_at_300_K_by_Slack's_formula_in_W/(m_K)": null}, "structure": {"cell": {"a": 7.634, "c": 7.542}, "sites": [["Co", "2c", "1/3", "2/3", 0.25], ["Co", "6h", 0.8729, 0.7458, 0.25], ["Al", "2a", 0, 0, 0], ["Al", "6h", 0.5325, 0.065, 0.25], ["Al", "12k", 0.1944, 0.3888, 0.0602]], "relaxed_in": "vdW-DF-cx", "starting_structure": "a measured one from the Crystallography Open Database"}, "notes_on_the_results": {"notes": ["Sound, from the elastic constants by VASP's vdW-DF-cx: in a polycrystal 7.53 km/s lengthwise and 4.46 in shear, from a bulk modulus of 133 GPa, a shear modulus of 87.9 GPa and a density of 4.41 g/cm³. Its acoustic impedance is 33.2 MRayl.", "The three waves' speeds in km/s are 7.34, 4.69 and 4.12 along a; 7.86, 4.69 and 4.69 along c. Over all directions they range from 4.12 to 7.86.", "Debye temperature: 616 K, from a mean speed of 4.94 km/s, which is over the single crystal's directions and weights the slowest waves most.", "Cahill's model gives 1.27 W/(m K) at 300 K for the conductivity that its lattice would have as a glass, which is roughly the least that it could have.", "In vdW-DF-cx it is a metal, whose electrons carry and scatter heat, so Slack's estimate is left out."]}, "run_times": {"this_calculation": ["The learned potential PET-OMat, finite-difference Hessian to precondition DFT's relaxation, 4 runs (28 atoms): 11 to 13 s each on 4 vCPUs (Intel Xeon), summing to 49 s.", "VASP, vdW-DF-cx relaxation in a fixed cell for the elastic constants, 4 runs (28 atoms, 8×8×8 k-mesh): from 10 min to 46 min (both of those: 3 steps) on 32 vCPUs, summing to 1.7 h.", "Together these used 55 vCPU-hours."]}}